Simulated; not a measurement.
{"formula": "Mn3Cr3V2O16", "space_group": "P1", "property": "magnetic ground state among collinear orders", "method": {"name": "r²SCAN+U (U = 1.7 eV on Mn, 1 eV on Cr and 1 eV on V)", "program": "dft", "known_error": "On oxides and halides with a U in our tests, it told rightly whether a magnet has a net moment or is an antiferromagnet in 158 of 184, missed measured ordered moments by 0.3 μB on average, and gave an order to 10 of 11 that really have none. Its competing phases and elements may have used any of our builds. Put on one zero, their energies agreed within 0.13 meV per atom in nine of ten, but about one magnetic run in fifty ended in another state."}, "notes": ["The moments are spins alone, and a site's is that within a sphere whose radius is about 0.4 of its atom's shortest bond.", "A label such as Mn1 counts that element's sites, in the structure's order.", "In our tests on oxides, the gap in r²SCAN with a U missed measured ones by 0.5 eV on average, and was about as often too wide as too narrow."], "caution": "Some of these results are doubtful; see the notes after them.", "structure": {"cell": {"a": 5.753, "b": 5.76, "c": 8.729, "alpha": 89.15, "beta": 89.69, "gamma": 60.43}, "sites": [["Mn", "1a", 0, 0, 0], ["Mn", "1a", 0.1724, 0.1834, 0.5055], ["Mn", "1a", 0.6616, 0.1825, 0.5049], ["Cr", "1a", 0.0135, 0.505, 0.0155], ["Cr", "1a", 0.4909, 0.5141, 0.9985], ["Cr", "1a", 0.6622, 0.6924, 0.5028], ["V", "1a", 0.1661, 0.6904, 0.2945], ["V", "1a", 0.5014, 0.0072, 0.7931], ["O", "1a", 0.0049, 0.0076, 0.3866], ["O", "1a", 0.0087, 0.5279, 0.3871], ["O", "1a", 0.1493, 0.6821, 0.8907], ["O", "1a", 0.1859, 0.1667, 0.888], ["O", "1a", 0.3003, 0.8273, 0.1258], ["O", "1a", 0.3029, 0.3942, 0.1348], ["O", "1a", 0.3478, 0.8825, 0.6303], ["O", "1a", 0.3535, 0.3101, 0.6263], ["O", "1a", 0.4815, 0.5282, 0.3841], ["O", "1a", 0.4916, 0.033, 0.3923], ["O", "1a", 0.6579, 0.1695, 0.8855], ["O", "1a", 0.6581, 0.6973, 0.8836], ["O", "1a", 0.7834, 0.8832, 0.6294], ["O", "1a", 0.8358, 0.3433, 0.6035], ["O", "1a", 0.8378, 0.34, 0.0945], ["O", "1a", 0.8757, 0.8253, 0.1307]], "relaxed_in": "r²SCAN+U (U = 1.7 eV on Mn, 1 eV on Cr and 1 eV on V)", "starting_structure": "a calculated one from the Alexandria database"}, "values": {"magnetic_order": "ferromagnetic", "kind_of_order_is_decided_in_this_method": true, "net_moment_μB_per_formula_unit": 17.0, "magnetisation_T": 0.79, "site_moments_μB": {"Mn1": 2.72, "Mn2": 2.71, "Mn3": 2.7, "Cr1": 1.76, "Cr2": 2.31, "Cr3": 2.32, "V1": 0.23, "V2": 0.21, "O1": -0.03, "O2": -0.04, "O3": -0.05, "O5": -0.08, "O6": -0.06, "O7": -0.08, "O8": -0.12, "O9": -0.05, "O10": -0.03, "O11": -0.03, "O12": -0.05, "O13": -0.08, "O15": -0.11, "O16": -0.07}, "list_of_orders": [{"order": "parallel spins", "energy_meV_per_magnetic_atom": 0}, {"order": "spins opposed in none of the Cr1–Cr2 pairs at 2.78 Å, none of the Cr1–Mn2 pairs at 4.55 Å and all of the Mn1–Mn3 pairs at 4.64 Å", "energy_meV_per_magnetic_atom": 2.8}, {"order": "spins opposed in none of the Cr1–Cr2 pairs at 2.78 Å, all of the Cr1–Mn2 pairs at 4.55 Å and none of the Mn1–Mn3 pairs at 4.64 Å", "energy_meV_per_magnetic_atom": 3.1}, {"order": "spins opposed in all of the Cr1–Cr2 pairs at 2.78 Å, none of the Cr1–Mn2 pairs at 4.55 Å and none of the Mn1–Mn3 pairs at 4.64 Å", "energy_meV_per_magnetic_atom": 8.9}, {"order": "Cr opposed to Mn (spins opposed in none of the Cr1–Cr2 pairs at 2.78 Å, all of the Cr1–Mn2 pairs at 4.55 Å and none of the Mn1–Mn3 pairs at 4.64 Å)", "energy_meV_per_magnetic_atom": 44}]}, "ground_state": {"method": "r²SCAN+U", "program": "dft", "energy_above_hull_meV_per_atom": 99}, "notes_on_the_results": {"notes": ["By their coarse meshes of k-points, the list's energies can be several meV off.", "This is the lowest state found from 47 collinear starts. The list's distances and energies, per Mn or Cr atom, are from rougher runs with fewer k-points, on the structure relaxed from parallel spins. With the two compared states relaxed and with the full k-points, the best other state lies 2.8 meV per Mn or Cr atom higher. The list leaves out further states, from +5.9 up.", "The electrons with a U may settle in several states, and this is the lowest that a search found in this cell."]}}